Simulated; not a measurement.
{"formula": "VFe5Si2", "space_group": "R-3m", "property": "altermagnetism and spin splitting", "method": {"name": "r²SCAN", "program": "dft", "known_error": "Its classing of a given order agreed with a second analysis for all 137 antiferromagnets in our tests, so it is as sure as the calculated order and structure."}, "notes": ["In the calculated order, spins are parallel out to 2.44 Å, and opposed in all of the Fe3–Fe3 pairs at 2.75 Å and in none of the Fe2–Fe3 pairs at 2.79 Å. An element's sites are numbered as they come in the structure. The real crystal's pattern can be another.", "The remaining notes are on the crystal's structure and ground state.", "r²SCAN puts the magnetic metals Cr, Fe and Co too low in energy beside many of their compounds, so one that has been made can seem unstable, most of all where that element is among its competing phases.", "r²SCAN can give a metal moments that are too large, or that the real one lacks, and can choose the wrong order."], "structure": {"cell": {"a": 3.947, "c": 19.286}, "sites": [["V", "3a", 0, 0, 0], ["Fe", "3b", 0, 0, 0.5], ["Fe", "6c", 0, 0, 0.1232], ["Fe", "6c", 0, 0, 0.3734], ["Si", "6c", 0, 0, 0.249]], "relaxed_in": "r²SCAN", "starting_structure": "a guess, made by putting other elements into another crystal's structure, and relaxing or resizing it with learned potentials"}, "values": {"is_altermagnet": false, "largest_spin_moment_within_a_sphere_μB": 2.86}, "ground_state": {"method": "r²SCAN", "program": "dft", "energy_above_hull_meV_per_atom": 29, "magnetic_order": "antiferromagnetic"}, "notes_on_the_results": {"notes": ["It isn't an altermagnet, since a translation takes one spin's atoms to the other's, which makes the two spins' bands the same at every k-point. None of the orders that were searched is one."]}}